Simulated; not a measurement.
{"series": "dissociative adsorption, as the site changes (reaction: Si₂H₆(g) → SiH₃* + SiH₃*; crystal: 4H-SiC; face: (000-1) with bilayer steps; cover of the other sites: H)", "what_changes": "the site", "about": "These values are gathered from the members' own records, and the series may have further members that aren't given here. A pair of members is compared in the methods that have both. The methods disagree on it if two put it in opposite orders, each by more than any stated margin, and it's otherwise too close to tell if one is within that margin. Signs are counted likewise. A percentage is null where the mean size is within the margin. Agreement between methods doesn't show that they're right.", "quantities": [{"quantity": "the adsorption energy, in eV", "methods_and_checks": ["Plane-wave PAW DFT on slabs in the DFT code, with no zero-point terms. A learned potential proposed the structures, r²SCAN+rVV10 converged them, and any other method is a single point on those. This sort of step missed our check against measurements. Against 3 measured activation energies of hydrides' and HCl's sticking on Si(001) and Ge(001), with zero-point terms added and the lowest of our mechanisms for each, r²SCAN+rVV10 was off by 0.33 eV on average (98% of their mean size), and too low in each. On the same structures the error was 0.26 eV (77%) in HSE06-D3(BJ), 0.21 eV (62%) in rev-vdW-DF2, 0.19 eV (57%) in RPBE. An apparent activation energy of sticking is only a rough measure of the saddle's energy from the gas. RPBE has no dispersion term, so can put a state that dispersion binds, as it does a large adsorbed molecule, far too high. The methods' agreement is therefore also counted without it."], "members": [{"member": "at an atom of a step's edge and a top atom bonded to it (bare Si and bare C)", "note": "Its own record lists a doubt. Its reaction energy is for the product in which SiH₃ goes to the Si atom and SiH₃ to the C atom, and its other values are for a path on which SiH₃ goes to the C atom and SiH₃ to the Si atom.", "r²SCAN+rVV10": -0.58, "HSE06-D3(BJ)": -0.85, "rev-vdW-DF2": -0.54, "RPBE": 0.3, "ωB97M-V": -0.65}, {"member": "at an atom of a step's edge and the lower terrace's nearest (bare Si and bare C)", "note": "Its own record lists a doubt.", "r²SCAN+rVV10": -0.62, "HSE06-D3(BJ)": -1.0, "rev-vdW-DF2": -0.72, "RPBE": 0.22}], "agreement": {"margin": 0.03, "all methods but RPBE": {"on_each_member's_sign": {"agree": 2, "disagree": 0}, "on_each_pair's_order": {"agree": 1, "disagree": 0}}, "all methods": {"on_each_member's_sign": {"agree": 0, "disagree": 2}, "on_each_pair's_order": {"agree": 1, "disagree": 0}}, "HSE06-D3(BJ) against r²SCAN+rVV10": {"on_each_member's_sign": {"agree": 2, "disagree": 0}, "on_each_pair's_order": {"agree": 1, "disagree": 0}, "mean_difference": -0.325, "mean_absolute_difference_as_percent_of_the_mean_size": 54.2, "mean_absolute_difference_in_changes_between_members_as_percent_of_their_mean_size": 275.0}, "rev-vdW-DF2 against r²SCAN+rVV10": {"on_each_member's_sign": {"agree": 2, "disagree": 0}, "on_each_pair's_order": {"agree": 1, "disagree": 0}, "mean_difference": -0.03, "mean_absolute_difference_as_percent_of_the_mean_size": 11.7, "mean_absolute_difference_in_changes_between_members_as_percent_of_their_mean_size": 350.0}, "RPBE against r²SCAN+rVV10": {"on_each_member's_sign": {"agree": 0, "disagree": 2}, "on_each_pair's_order": {"agree": 1, "disagree": 0}, "mean_difference": 0.86, "mean_absolute_difference_as_percent_of_the_mean_size": 143.3, "mean_absolute_difference_in_changes_between_members_as_percent_of_their_mean_size": 100.0}}}, {"quantity": "the reaction energy, in eV", "methods_and_checks": ["Plane-wave PAW DFT on slabs in the DFT code, with no zero-point terms. A learned potential proposed the structures, r²SCAN+rVV10 converged them, and any other method is a single point on those. This sort of step missed our check against measurements. Against 3 measured activation energies of hydrides' and HCl's sticking on Si(001) and Ge(001), with zero-point terms added and the lowest of our mechanisms for each, r²SCAN+rVV10 was off by 0.33 eV on average (98% of their mean size), and too low in each. On the same structures the error was 0.26 eV (77%) in HSE06-D3(BJ), 0.21 eV (62%) in rev-vdW-DF2, 0.19 eV (57%) in RPBE. An apparent activation energy of sticking is only a rough measure of the saddle's energy from the gas. RPBE has no dispersion term, so can put a state that dispersion binds, as it does a large adsorbed molecule, far too high. The methods' agreement is therefore also counted without it."], "members": [{"member": "at an atom of a step's edge and a top atom bonded to it (bare Si and bare C)", "note": "Its own record lists a doubt. Its reaction energy is for the product in which SiH₃ goes to the Si atom and SiH₃ to the C atom, and its other values are for a path on which SiH₃ goes to the C atom and SiH₃ to the Si atom.", "r²SCAN+rVV10": -3.0, "HSE06-D3(BJ)": -3.33, "rev-vdW-DF2": -2.87, "RPBE": -1.82, "ωB97M-V": -3.22}, {"member": "at an atom of a step's edge and the lower terrace's nearest (bare Si and bare C)", "note": "Its own record lists a doubt.", "r²SCAN+rVV10": -2.4, "HSE06-D3(BJ)": -3.01, "rev-vdW-DF2": -2.37, "RPBE": -1.14}, {"member": "at two neighbouring atoms of a step's edge (bare Si and bare Si)", "note": "Its own record lists a doubt. The program warned of one of its states in RPBE.", "r²SCAN+rVV10": -2.66, "HSE06-D3(BJ)": -3.16, "rev-vdW-DF2": -2.7, "RPBE": -1.63, "ωB97M-V": -3.2}], "agreement": {"margin": 0.03, "all methods but RPBE": {"on_each_member's_sign": {"agree": 3, "disagree": 0}, "on_each_pair's_order": {"agree": 2, "disagree": 0, "too_close_to_tell": 1}}, "all methods": {"on_each_member's_sign": {"agree": 3, "disagree": 0}, "on_each_pair's_order": {"agree": 2, "disagree": 0, "too_close_to_tell": 1}}, "HSE06-D3(BJ) against r²SCAN+rVV10": {"on_each_member's_sign": {"agree": 3, "disagree": 0}, "on_each_pair's_order": {"agree": 3, "disagree": 0}, "mean_difference": -0.48, "mean_absolute_difference_as_percent_of_the_mean_size": 17.9, "mean_absolute_difference_in_changes_between_members_as_percent_of_their_mean_size": 46.7}, "rev-vdW-DF2 against r²SCAN+rVV10": {"on_each_member's_sign": {"agree": 3, "disagree": 0}, "on_each_pair's_order": {"agree": 3, "disagree": 0}, "mean_difference": 0.04, "mean_absolute_difference_as_percent_of_the_mean_size": 2.5, "mean_absolute_difference_in_changes_between_members_as_percent_of_their_mean_size": 28.3}, "ωB97M-V against r²SCAN+rVV10": {"on_each_member's_sign": {"agree": 2, "disagree": 0}, "on_each_pair's_order": {"agree": 0, "disagree": 0, "too_close_to_tell": 1}, "mean_difference": -0.38, "mean_absolute_difference_as_percent_of_the_mean_size": 13.4, "mean_absolute_difference_in_changes_between_members_as_percent_of_their_mean_size": 94.1}, "RPBE against r²SCAN+rVV10": {"on_each_member's_sign": {"agree": 3, "disagree": 0}, "on_each_pair's_order": {"agree": 3, "disagree": 0}, "mean_difference": 1.16, "mean_absolute_difference_as_percent_of_the_mean_size": 43.1, "mean_absolute_difference_in_changes_between_members_as_percent_of_their_mean_size": 38.3}}}]}